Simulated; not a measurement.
{"formula": "Ni5GaTe2", "space_group": "I4/mmm", "property": "optical response and colour of a metal", "method": {"name": "r²SCAN+rVV10", "program": "dft", "known_error": "In our tests on 21 metals, its reflectance near 633 nm missed the measured one by 4 percentage points in the median, but by 19 to 28 in copper, TiN and AuAl₂, and in an earlier test by 38 in VN."}, "notes": ["The spectrum is that of independent particles, without local fields or spin–orbit coupling. The free electrons' damping isn't calculated, but taken as 0.1 eV. The transitions between bands are smeared by 0.1 eV, and their lifetimes, which would smooth peaks and dips, are left out.", "A reflectance is a flat surface's at normal incidence, and the colour is that of its mirror reflection in daylight. They and ε are means over polarisations. The film is free-standing and has that mean ε, and the sunlight is AM1.5G. The sphere is far smaller than the wavelength, and a value for a range is a mean over photon energy.", "These are the figures of the magnetic order that is given, and can change much with that order. The plasma energy and colour can be far off if the moments are false. Local fields would change ε most for light polarised perpendicular to its layers.", "The lowest plasmon is taken as the first energy at which ε₁ rises through zero with an ε₂ under 2, or under 5 if that zero is sharp. The strongest peak of energy loss can lie far higher. Over 8 eV ε₁ often grazes zero, so the plasmon can be many eV wide, and another zero could have counted. Its energy hasn't been tested against measurement."], "caution": "The crystal's structure or ground state is in some doubt; see the notes after the results.", "structure": {"cell": {"a": 3.644, "c": 19.439}, "sites": [["Ni", "2a", 0, 0, 0], ["Ni", "8g", 0, 0.5, 0.086], ["Ga", "2b", 0, 0, 0.5], ["Te", "4e", 0, 0, 0.1725]], "relaxed_in": "r²SCAN+rVV10", "starting_structure": "a guess, made by putting other elements into another crystal's structure, and relaxing or resizing it with learned potentials"}, "values": {"unscreened_plasma_energy_of_free_electrons_eV": 3.13, "least_unscreened_plasma_energy_over_polarisations_eV": 1.54, "polarisation_of_plasmon_and_onset": "across c", "lowest_plasmon_eV": 17.9, "interband_onset_eV": null, "reflectance_percent": {"450 nm": 59, "550 nm": 63, "633 nm": 62, "650 nm": 62}, "permittivity_at_633_nm": {"ε1": -4.7, "ε2": 25}, "interband_ε2": {"0.5 eV": 38, "0.75 eV": 34, "1 eV": 24, "1.25 eV": 35, "1.5 eV": 36, "2 eV": 24, "3 eV": 6.2, "5 eV": 5.8}, "plasmonic_quality_−ε1/ε2_at_633_nm": 0.19, "colour_CIELAB": {"L*": 83, "a*": 0, "b*": 3, "C*": 3}, "sunlight_absorbed_by_an_opaque_piece_percent": 40, "daylight_through_a_10_nm_film_percent": 22, "width_of_hyperbolic_range_eV": 0.0, "absorption_of_a_small_sphere_in_water_um2_per_um3": {"400 to 700 nm": 22, "700 to 1350 nm": 3.6}, "mean_interband_ε2_from_800_to_2500_nm": 34}, "ground_state": {"method": "r²SCAN+rVV10", "program": "dft", "energy_above_hull_meV_per_atom": 0, "magnetic_order": "antiferromagnetic", "kind_of_order_is_decided_in_this_method": false}, "notes_on_the_results": {"notes": ["The free electrons' plasma energy is 3.13 eV (3.7 across c and 1.5 along c). The plasmon is given for light polarised across c, where the crystal conducts best. That polarisation's ε₁ first rises through zero at 0.50 eV, but with an ε₂ of 51 that is too damped to count as a plasmon. The lowest zero that is sharp, or has little loss, is the plasmon at 17.90 eV. By axis, the lowest plasmons are: none under 8 eV (a zero at 0.50 eV is too damped) across c and 3.10 eV (a zero at 0.19 eV is too damped) along c.", "Up to 8 eV, the mean ε₂ of the transitions between bands has local peaks of 46 at 0.6 eV, 39 at 1.4 eV and 6.9 at 3.7 eV. For light polarised across c, the ε₂ of the transitions between bands is already over 1 at 0.3 eV, the lowest energy that is looked at, so no onset is given. A clear window, in which it stays under 1 just above the plasmon, is looked for only where the plasmon lies under 5 eV.", "At 633 nm, by axis, ε is −9.0 + 21i across c and 3.9 + 33i along c. Depending on the polarisation, it reflects 64% across c and 60% along c, a contrast of 4 points.", "Between 0.5 and 5 eV, a small sphere of it in water absorbs with its most prominent peak at 3.04 eV, where its cross-section for each volume is 51 μm² per μm³ and ε is −1.1 + 4.2i for the polarisation that absorbs most. The sphere's plasmon needs ε₁ near −3.5 and a small ε₂.", "From 3.10 eV to 4.44 eV, ε₁ is negative for one polarisation and positive for another, and that is the widest of several such stretches. But to count as hyperbolic it has to be larger in size than ε₂ in both, and no such range is 0.05 eV wide. Within that stretch it comes nearest at 3.21 eV, where ε is −2.7 + 6.1i across c and 2.1 + 4.3i along c.", "The remaining notes are on the crystal's structure and ground state.", "The magnetic order is undecided, since the lowest states are too close to rank with confidence. Only some starts reach its moments, and DFT often gives such a metal moments that the real one lacks, so this one's may not be real."]}, "run_times": {"this_property": ["r²SCAN+rVV10 single point with independent-particle optics (8 atoms, 675 k-points, 65 empty bands, k·p interpolation between the k-points, spin-polarised): 20 min on 16 vCPUs (AMD EPYC)."]}}